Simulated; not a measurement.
{"formula": "KAg2AcI6", "space_group": "R-3", "property": "relaxed structure and formation energy", "method": {"name": "r²SCAN+rVV10", "program": "our DFT code", "known_error": "On compounds with a large volume per atom in our tests, it missed measured formation enthalpies by 0.06 eV per atom and volumes by 1.7% on average."}, "notes": ["DFT took every step of the relaxation. No distortion of lower symmetry was looked for, except any that an order of spins or orbitals brings, so the crystal may be unstable against one.", "The values with spin–orbit coupling rest on a further run, with no atom moved. All the others leave it out. In our tests on six compounds, our DFT code and VASP differed by 0.01 eV per atom on average in the coupling's effect on the formation energy.", "The hull is built from a list of measured and predicted phases of these elements, in the same method. Most of those were relaxed by a learned potential and then loosely by DFT, which in a few left the potential's cell as it was.", "In our tests the cohesive energies of 22 transition metals missed by 0.4 eV per atom on average, and a compound carries its elements' errors in proportion.", "The formation energy is relative to bcc K, fcc Ag, fcc Ac and solid I₂.", "Our list of phases has no other structure of this formula, so none was compared.", "Actinium has no stable isotope, so this crystal is radioactive.", "r²SCAN+rVV10 puts Cu's and Ag's filled d levels too high, so such a compound's gap is typically 1 to 2 eV too narrow, and can close.", "With spin–orbit coupling a gap in r²SCAN+rVV10 is usually too narrow, so it needn't be nearer the real one than the gap without."], "caution": "Some of these results are doubtful; see the notes after them.", "structure": {"cell": {"a": 8.261, "c": 22.307}, "sites": [["K", "3a", 0, 0, 0], ["Ag", "6c", 0, 0, 0.2368], ["Ac", "3b", 0, 0, 0.5], ["I", "18f", 0.0071, 0.3295, 0.4177]], "relaxed_in": "r²SCAN+rVV10", "before_relaxation": {"source": "a calculated one from the Alexandria database", "space_group": "R-3", "cell": {"a": 8.225, "c": 24.839}, "sites": [["K", "3a", 0, 0, 0], ["Ag", "6c", 0, 0, 0.2369], ["Ac", "3b", 0, 0, 0.5], ["I", "18f", 0.0027, 0.3235, 0.4219]]}}, "values": {"formation_energy_eV_per_atom": -1.085, "energy_above_hull_meV_per_atom": 100, "cohesive_energy_eV_per_atom": 3.07, "band_gap_eV": 3.53, "gap_is_direct": true, "least_direct_gap_eV": 3.53, "density_g_per_cm3": 4.7, "volume_Å3_per_atom": 43.94, "magnetic_order": "none", "formation_energy_with_spin_orbit_eV_per_atom": -1.069, "band_gap_with_spin_orbit_eV": 3.31, "least_direct_gap_with_spin_orbit_eV": 3.31, "dimensions_of_bonding": 3, "is_polar": false, "nearest_neighbours_Å": {"Ag–I": 2.75, "Ac–I": 3.26, "K–I": 3.4}, "neighbours": {"K": "6 I at 3.40 Å [KI₆ octahedron]", "Ag": "3 I at 2.75 Å [AgI₃ trigonal plane]", "Ac": "6 I at 3.26 Å [AcI₆ octahedron]", "I": "1 Ag at 2.75 Å, 1 Ac at 3.26 Å and 1 K at 3.40 Å"}, "lowest_mixture_of_other_formulas": [{"formula": "AcI3", "space_group": "P6_3/m", "share_of_atoms": 0.4, "formation_energy_eV_per_atom": -1.845, "structure_is_by_analogy": true}, {"formula": "AgI", "space_group": "P6_3mc", "share_of_atoms": 0.3, "formation_energy_eV_per_atom": -0.269, "structure_is_from": "the Materials Project"}, {"formula": "K2AgI3", "space_group": "Pnma", "share_of_atoms": 0.3, "formation_energy_eV_per_atom": -1.221, "structure_is_from": "the Materials Project"}], "energy_above_that_mixture_meV_per_atom": 100, "lower_form_from_a_second_start": {"space_group": "R-3", "cell": {"a": 7.693, "c": 24.551}, "sites": [["K", "3a", 0, 0, 0], ["Ag", "6c", 0, 0, 0.1616], ["Ac", "3b", 0, 0, 0.5], ["I", "18f", 0.0106, 0.3574, 0.4263]]}}, "notes_on_the_results": {"notes": ["Through its 3 I, Ag shares corners with 3 Ac. Through its 6 I, Ac shares corners with 6 Ag. That count leaves out K.", "Started from a learned potential's guess instead, DFT relaxes the crystal into another form, with space group R-3 and 41.95 Å³ per atom, which is 29 meV per atom lower, and which the energy above the hull doesn't count.", "Neighbours in that form: K has 6 I at 3.43 Å [KI₆ octahedron, angles 81 to 99°]. Ag has 6 I (3 at 3.06 and 3 at 3.11 Å) [AgI₆ octahedron, angles 85 to 94°]. Ac has 6 I at 3.26 Å [AcI₆ octahedron]. I has 2 Ag at 3.06 and 3.11 Å, 1 Ac at 3.26 Å and 1 K at 3.43 Å. The shortest K–Ag distance is 3.97 Å.", "The other values and the later notes are of the crystal, and not of that form.", "No moments survive from a start with parallel spins.", "The band gap is direct, at Γ. The valence bands are as high at a point near k = (0, 0, 0.8), to within 0.01 eV. Here k is in the reciprocal axes of the conventional cell."]}, "run_times": {"relaxation_and_ground_state": ["The learned potential PET-MAD, first guess at the structure, which DFT may not use (10 atoms): 10 s on 4 vCPUs (Intel Xeon).", "Our DFT code, r²SCAN+rVV10 single point, 3 runs (10 atoms): from 53 s (16 k-points) to 2.0 min (25 k-points, spin-polarised) on 4 vCPUs (Intel Xeon), summing to 4.6 min.", "Our DFT code, r²SCAN+rVV10 relaxation, 4 runs (10 atoms): from 20 s (100 k-points, 2 steps) to 3.0 min (25 k-points, 13 steps) on 16 vCPUs, summing to 5.5 min.", "Our DFT code, r²SCAN+rVV10 relaxation, 2 runs (10 atoms, 16 k-points): 75 s (2 steps) and 5.0 min (6 steps) on 4 vCPUs (Intel Xeon).", "Our DFT code, r²SCAN+rVV10 single point with band energies (10 atoms, 25 k-points, bands at 43 k-points): 20 s on 16 vCPUs (Intel Xeon).", "Our DFT code, r²SCAN+rVV10 single point with band energies, 2 runs (10 atoms, 25 k-points): 63 s (bands at 7 k-points) and 64 s (bands at 10 k-points) on 4 vCPUs (Intel Xeon).", "Our DFT code, r²SCAN+rVV10+SOC single point with band energies, 2 runs (10 atoms, 16 k-points): 86 s (bands at 8 k-points) and 5.5 min (with a search for the band edges over many further k-points) on 16 vCPUs (Intel Xeon).", "Together these used 4.3 vCPU-hours."]}}